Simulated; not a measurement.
{"property": "binding energies and charge levels of a defect pair", "host": "zinc-blende CdTe", "formula": "CdTe", "space_group": "F-43m", "defect": "Ga on a site of Cd next to P on a site of Te", "symbol": "Ga_Cd–P_Te", "method": "The defects' values and the gaps are calculated by DFT, and not measured. The main ones are the hybrid HSE06's, with r²SCAN's beside them where those were obtained. The program is the DFT code (and for some runs version 0.2.0), a plane-wave PAW code, at 420 eV, with one mean-value k-point in each supercell. In every functional the cell is held at r²SCAN's lattice, and the host's sites and the distances between them are r²SCAN's. At each charge r²SCAN relaxed many starts in the small cell (sites, bonds made or broken, spins and random moves), and the best of those in the main cell. HSE06 then relaxed the best few at the charges that might be stable, with further starts where a carrier might settle on one atom. Charged cells have Kumagai and Oba's correction (Phys. Rev. B 89, 195205), by our own code, with the static permittivity. Band edges are the perfect crystal's in the same functional, a hybrid's from a coarse mesh plus r²SCAN's change to a fine one, and they aren't shifted to the measured gap. As a check of the size, r²SCAN's lowest structures were relaxed again in the large cell. There is no spin–orbit coupling, dispersion term or vibrational energy. Each run's spin is collinear and fixed. Open shells with no net spin were tried only on dangling bonds in a covalent crystal, or where some moments had turned over by themselves. Holes on separate anions were mostly tried only with parallel spins, so their net spin is undecided.", "known_error": "Against 60 measured levels of pairs, most of them in Si and none a deep one in an oxide, this method's HSE06 missed by 0.09 eV on average and by at most 0.42, so close levels or spins may be in the wrong order, and 14 of the 60 came out metastable or at or beyond a band's edge. Against 18 measured binding energies HSE06 missed by 0.21 eV on average and by at most 0.74, nearly always binding too strongly. Other functionals' values weren't checked against measurements. Levels in wide-gap oxides and nitrides are probably less sure, since they move with the share of exact exchange. The large cell moved about 95% of r²SCAN's levels and bindings by 0.09 eV or less, though it tends to move a layered host's further. Searching 61 defects again, with three times the random moves, found a lower state in HSE06 for 5 of them, by 0.2 to 0.5 eV, and at 7 of 183 stable charges.", "definitions": "The two parts are nearest neighbours of their kinds of site, and an interstitial lies beside its partner or on an atom beside it. A binding energy is the separate parts' energy less the pair's, so it's positive where they attract. At a fixed charge the parts share it in the cheapest way that their counted states allow, which may leave a hole (h⁺) or an electron (e⁻) to the crystal. At a given Fermi level each has its own stable charge, and electrons come and go at that level. A neutral defect is the lowest of its neutral state and its charged ones with their carriers given to the crystal, at the band's edge or self-trapped. Each charge has the lowest sites, shape and spin that were found for it, so a level may join states on unlike sites. Levels are thermodynamic. Stable charges, structures and unlabelled values are HSE06's. A level at or just beyond an edge is of a localised state, and may lie inside the real gap, above all where HSE06's is too narrow. Another functional's values are for the same charges, from its own valence band, and may lie outside its own gap. They're left out where no such state was obtained in it, or its lowest isn't counted. A state isn't counted if a carrier has over 30% of its weight spread on the far half of the atoms, so shallow, hydrogen-like levels are missing, and such a donor or acceptor shows as charged across the gap. Nor is one in which the host breaks down at an extreme charge, by joining its anions with more holes than the parts bring or by further atoms leaving their sites, though most that have a milder charge's shape do count, as do most pairs with v_O at +2. Such states weren't searched in full. A state's energy is its cell's less the perfect cell's, with its electrons exchanged at the valence band's top and no reservoir for its atoms. Its nearest atoms are in Å from its middle. An atom's moment is the spin in its share of the cell, which can be a neighbour's dangling bond's. A small v is a vacancy.", "notes_with_values_in_HSE06_unless_they_name_another_method": ["Some of these results are doubtful; see the notes after them."], "band_gap_eV": {"HSE06": 1.51, "r2SCAN": 1.17}, "binding_energies": {"at_fixed_charge": [{"reaction": "Ga_Cd(+1) + P_Te(-1) → Ga_Cd–P_Te(0)", "binding_eV": {"HSE06": 0.61, "r2SCAN": 0.59, "r2SCAN_in_the_large_cell": 0.6}}], "by_fermi_level_in_HSE06": [{"fermi_level": "the valence band's top", "reaction": "Ga_Cd(+1) + P_Te(+1) + 2 e⁻ → Ga_Cd–P_Te(0)", "binding_eV": {"HSE06": 0.35}}, {"fermi_level": "mid-gap", "reaction": "Ga_Cd(+1) + P_Te(-1) → Ga_Cd–P_Te(0)", "binding_eV": {"HSE06": 0.61}}, {"fermi_level": "the conduction band's bottom", "reaction": "Ga_Cd(+1) + P_Te(-1) → Ga_Cd–P_Te(0)", "binding_eV": {"HSE06": 0.61}}], "between_neutral_defects_in_HSE06": {"binding_eV": {"HSE06": 2.12}, "with_their_carriers_in_the_crystal": ["Ga_Cd(+1)", "P_Te(-1)"]}, "further_apart_in_r2SCAN": {"charge": 0, "about": "Some pairings beyond nearest neighbours, on the nearest pair's kinds of site, each relaxed once at its spin, with no search. A negative energy means that it's bound more strongly.", "pairings": [{"sites_apart_Å": 5.44, "energy_above_the_nearest_pair_eV": {"r2SCAN": 0.33}}]}}, "stable_charges_in_HSE06": [0], "charge_transition_levels": [], "parts_alone": {"Ga_Cd": {"stable_charges_in_HSE06": [1], "charge_transition_levels": []}, "P_Te": {"stable_charges_in_HSE06": [1, -1], "charge_transition_levels": [{"transition": "(+1/-1)", "above_valence_band_eV": {"HSE06": 0.13}, "below_conduction_band_in_HSE06_eV": 1.38}]}}, "states": [{"method": "HSE06", "charge": 3, "stable_for_fermi_levels_eV": null, "net_spin_μB": 1, "structure": "One Ga lies 0.45 Å from a 4-fold site of Cd, with 1 P at 2.30 Å and 3 Te at 2.59 to 2.97 Å. One P lies between the sites, with 1 Ga at 2.30 Å and 1 Te at 2.47 Å. A 4-fold site of Te is empty, 3.04 Å from the Ga and 1.78 Å from the P. Those two atoms are 2.30 Å apart. Of the host's other atoms, these have drawn apart: Cd–Te from 2.84 to 3.81 Å. Its largest moments, in μB, are 0.75 on P.", "energy_eV": {"HSE06": 10705.188}, "of_which_Kumagai_Oba_correction_eV": 0.677}, {"method": "HSE06", "charge": 2, "stable_for_fermi_levels_eV": null, "net_spin_μB": 0, "structure": "One Te lies between the sites, with 1 P at 2.55 Å, 1 Ga at 2.75 Å and 2 Cd at 2.99 Å. One P lies between the sites, with 1 Ga at 2.34 Å, 1 Te at 2.55 Å and 2 Cd at 2.67 Å. One Ga lies 0.39 Å from a 4-fold site of Cd, with 1 P at 2.34 Å and 3 Te at 2.62 to 2.75 Å. A 4-fold site of Te is empty, 1.03 Å from the Te, 3.54 Å from the P and 3.23 Å from the Ga. A 4-fold site of Te is empty, 3.67 Å from the Te, 1.14 Å from the P and 2.74 Å from the Ga. The two empty sites are 4.64 Å apart.", "energy_eV": {"HSE06": 10704.427}, "of_which_Kumagai_Oba_correction_eV": 0.266}, {"method": "HSE06", "charge": 0, "stable_for_fermi_levels_eV": [0.0, 1.51], "net_spin_μB": 0, "structure": "One P lies on a 4-fold site of Te, with 1 Ga at 2.35 Å and 3 Cd at 2.56 to 2.57 Å. One Ga lies 0.31 Å from a 4-fold site of Cd, with 1 P at 2.35 Å and 3 Te at 2.72 Å. Those two atoms are 2.35 Å apart.", "energy_eV": {"HSE06": 10704.087}, "of_which_Kumagai_Oba_correction_eV": 0, "nearest_atoms": ["P -0.68 -0.68 0.68", "Ga 0.68 0.68 -0.68", "Cd -2.19 -2.19 -0.73", "Cd -2.19 0.73 2.19", "Cd 0.73 -2.19 2.19", "Te 2.34 2.34 0.69", "Te -0.69 2.34 -2.34", "Te 2.34 -0.69 -2.34"]}], "search": {"charges_tried": [-2, -1, 0, 1, 2, 3, 4], "r2SCAN_relaxations_in_the_small_cell": 343, "r2SCAN_relaxations_in_the_main_cell": 38, "HSE06_relaxations": 6}, "host_crystal": {"lattice": "relaxed in r²SCAN", "primitive_cell_Å": ["3.2787 -3.2787 0.0000", "-3.2787 0.0000 -3.2787", "3.2787 3.2787 0.0000"], "atoms_Å": ["Cd 0.0000 0.0000 0.0000", "Te 1.6394 -1.6394 -1.6393"], "static_permittivity_in_r2SCAN_xx_yy_zz": [10.7, 10.7, 10.7], "supercells": {"small": {"atoms": 64, "nearest_image_Å": 13.1}, "main": {"atoms": 216, "nearest_image_Å": 19.7, "matrix": [[-3, -6, -3], [-3, 0, 3], [-3, 0, -3]], "k_point": [0.23, -0.23, -0.25]}, "large": {"atoms": 304, "nearest_image_Å": 24.1}}}, "notes_on_the_results": {"notes_with_values_in_HSE06_unless_they_name_another_method": ["For Ga_Cd–P_Te(+1), 2 of 2 relaxations in HSE06 gave no result, so a lower state may be missing.", "P_Te(+1) has more of the host's atoms off their sites than at -1, so its further carriers may be held by the rearranged host as much as by the defect.", "For P_Te(0), 4 of 4 relaxations in HSE06 gave no result, so a lower state may be missing."]}, "run_times": ["search of many r²SCAN relaxations, four at a time, in the small cell, 11 runs (64 atoms): 2,447 to 5,586 s each on 16 vCPUs (AMD EPYC).", "r²SCAN relaxation, in the main cell, 40 runs: 7 to 45 s each on one H100.", "HSE06 band edges, in the primitive cell (2 atoms): 16 s on 32 vCPUs (AMD EPYC).", "r²SCAN band edges, in the primitive cell, 2 runs (2 atoms): 8 to 29 s each on 32 vCPUs (AMD EPYC).", "HSE06 relaxation, in the main cell, 5 runs: 29 to 114 s each on one H100.", "HSE06 relaxation, in the main cell, which ended unfinished, 2 runs: 206 to 207 s each on 16 vCPUs (AMD EPYC).", "HSE06 run in the DFT code that was repeated with more memory, which ended unfinished, 2 runs: 1,713 to 1,758 s each on 60 vCPUs (Intel Xeon).", "r²SCAN relaxation, in the large cell, 3 runs: 12 to 18 s each on one H100."]}